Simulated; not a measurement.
{"formula": "Cs2Li2ZnF6", "space_group": "R-3m", "property": "spin–orbit splittings at the band edges", "method": {"name": "r²SCAN with spin–orbit coupling", "program": "dft", "known_error": "In our tests on 11 semiconductors with no atom heavier than tellurium, r²SCAN's split-off energies were typically 5% under the measured ones (in Carrier and Wei, arXiv:cond-mat/0403409), while its gaps are usually too narrow, and its spin splittings have had only one test against measurement (Sakano et al., arXiv:1205.3005)."}, "notes": ["The bands, and so the gap, were made self-consistent with spin–orbit coupling, with no atom moved.", "The crystal has an inversion, which with time reversal keeps every level twofold, so no band's spins are split.", "The remaining notes are on the crystal's structure and ground state.", "The gap of a halide in r²SCAN is typically 25 to 35% too narrow, by our tests."], "structure": {"cell": {"a": 5.973, "c": 17.138}, "sites": [["Cs", "6c", 0, 0, 0.2232], ["Li", "6c", 0, 0, 0.4059], ["Zn", "3a", 0, 0, 0], ["F", "18h", 0.1616, 0.8384, 0.0698]], "relaxed_in": "r²SCAN", "starting_structure": "a calculated one from the Alexandria database"}, "values": {"r²SCAN_gap_without_the_coupling_eV": 6.21, "r²SCAN_gap_with_the_coupling_eV": 6.2, "valence_top_at": "Γ", "conduction_bottom_at": "Γ", "valence_spin_splitting_meV": 0, "valence_spin_splitting_coefficient_α_eV_Å": 0, "conduction_spin_splitting_meV": 0, "conduction_spin_splitting_coefficient_α_eV_Å": 0}, "ground_state": {"method": "r²SCAN", "program": "dft", "energy_above_hull_meV_per_atom": 64, "magnetic_order": "none"}, "notes_on_the_results": {"notes": ["Without the coupling, neither edge is a threefold level that lies clear of the other bands, so no split-off energy is given.", "The remaining notes are on the crystal's structure and ground state.", "The crystal's relaxation began in space group C2/m with 11 atoms in the primitive cell, and ended within 0.03 Å of the higher symmetry of space group R-3m."]}, "run_times": {"this_property": ["r²SCAN+SOC single point with band energies (11 atoms, 60 k-points, with a search for the band edges over many further k-points): 16 s on 16 vCPUs (Intel Xeon)."]}}